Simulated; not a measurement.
{"formula": "(NH4)2BeF4", "space_group": "Pnma", "property": "orbital make-up of the electronic states", "method": {"name": "r²SCAN+rVV10, with Löwdin's projections of the states", "program": "our DFT code", "known_error": "In our tests on 61 crystals, our DFT code and VASP agreed within 0.05 eV on a centre and 1 point on a share nine times in ten, but another choice of orbitals often changes a share by 10 to 60% of itself, and typically moves a centre by 0.1 eV, or by 0.3 for an early metal's d and 0.7 for a metal's p."}, "notes": ["Our DFT code projects the states on free atoms' orbitals, made orthogonal by Löwdin's method, and our own script averages over energy, so counts and shares are approximate.", "A shell's centre is the mean energy of the middle 80% of its filled states, over all its element's atoms, and its marks are the means around their 10% and 90% points. Its count includes its share of the bonds, so a formally empty shell has one too.", "What a shell has below the lowest energy that is counted, as in the 2s bands of N, O and F, is left out, so its count can be short.", "Energies are from the valence-band top, and states are counted down to −12 eV. A shell may have gaps between its marks, so its centre is a mean and needn't be a level. Weight in a distant band can pull a mark far out, and the centre too.", "The shares of the highest filled and the lowest empty state are means over any states that are degenerate with them. Those within 0.3 eV can differ, since a flatter band nearby can outweigh that state.", "The remaining notes are on the crystal's structure and ground state.", "In a crystal of molecules, the gap in r²SCAN+rVV10 was typically 35 to 45% narrower than by G₀W₀ in our tests."], "caution": "Some of these results are doubtful; see the notes after them.", "values": {"filled_shells": {"N 2p": {"electrons_per_atom": 4.2, "centre_eV": -5.19, "lower_mark_eV": -5.6, "upper_mark_eV": -2.9}, "H 1s": {"electrons_per_atom": 0.4, "centre_eV": -5.28, "lower_mark_eV": -5.6, "upper_mark_eV": -4.8}, "F 2p": {"electrons_per_atom": 5.7, "centre_eV": -1.03, "lower_mark_eV": -2.7, "upper_mark_eV": -0.1}}, "shares_within_0.3_eV_of_the_valence_band_top_percent": {"F 2p": 97, "N 2p": 2, "the rest": 1}, "shares_within_0.3_eV_of_the_conduction_band_bottom_percent": {"H 1s": 41, "F 2p": 1, "the rest": 58}, "shares_of_the_highest_filled_state_percent": {"F 2p": 94, "N 2p": 6, "the rest": 1}, "shares_of_the_lowest_empty_state_percent": {"H 1s": 44, "the rest": 56}}, "structure": {"cell": {"a": 7.383, "b": 5.95, "c": 10.305}, "sites": [["N", "4c", 0.0652, 0.25, 0.1991], ["N", "4c", 0.3046, 0.25, 0.8988], ["H", "4c", 0.0356, 0.25, 0.2957], ["H", "4c", 0.1672, 0.25, 0.8788], ["H", "4c", 0.3786, 0.25, 0.8143], ["H", "4c", 0.446, 0.25, 0.354], ["H", "8d", 0.1427, 0.1114, 0.1781], ["H", "8d", 0.1626, 0.6107, 0.4525], ["Be", "4c", 0.2428, 0.25, 0.5789], ["F", "4c", 0.248, 0.25, 0.429], ["F", "4c", 0.438, 0.25, 0.6373], ["F", "8d", 0.1484, 0.0325, 0.6247]], "relaxed_in": "r²SCAN+rVV10", "starting_structure": "a measured one from the Crystallography Open Database"}, "ground_state": {"method": "r²SCAN+rVV10", "program": "our DFT code", "energy_above_hull_meV_per_atom": 0, "magnetic_order": "none"}, "notes_on_the_results": {"notes": ["The rest of the states lies in shells that aren't named, such as most elements' outer s, or in no orbital, as between the atoms. At the conduction-band bottom it is so large that the named shells are a poor description."]}, "run_times": {"this_property": ["Our DFT code, r²SCAN+rVV10 single point with density of states (60 atoms, 60 k-points, 480-point k-mesh for the density of states): 1.7 min on 16 vCPUs (Intel Xeon)."]}}